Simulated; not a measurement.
{"formula": "BaAl2Ge2", "space_group": "I4/mmm", "property": "plasma frequency and Fermi velocity", "method": {"name": "r²SCAN", "program": "The DFT code and BoltzTraP2 26.3.1", "known_error": "In our tests on 28 metals, its plasma frequencies missed the measured ones by 13% in the median and were mostly too high, most of all in the magnets Fe and FeSn, at 1.7 and 2.6 times the measured."}, "notes": ["BoltzTraP2 interpolated the bands from 1066 irreducible k-points. The sums over the Fermi surface are at 300 K, without spin–orbit coupling. The plasma frequency is Drude's, unscreened. All electrons are taken to have one mean free path λ, which isn't calculated. Correlations that make electrons heavier are left out.", "The remaining notes are on the crystal's structure and ground state.", "A real form can lie above another if it is made at high pressure or temperature. DFT can also misrank two forms, as r²SCAN puts rutile above anatase, and hcp Co above bcc."], "values": {"plasma_frequency_eV": 2.04, "rms_fermi_velocity_1e5_m_per_s": 4.41, "resistivity_times_mean_free_path_1e-16_ohm_m2": 59.1, "lowest_plasma_frequency_eV": 1.87, "highest_plasma_frequency_eV": 2.12, "resistivity_times_mean_free_path_along_best_axis_1e-16_ohm_m2": 57.9, "resistivity_times_mean_free_path_along_worst_axis_1e-16_ohm_m2": 61.5}, "structure": {"cell": {"a": 4.146, "c": 13.839}, "sites": [["Ba", "2a", 0, 0, 0], ["Al", "4d", 0, 0.5, 0.25], ["Ge", "4e", 0, 0, 0.3615]], "relaxed_in": "r²SCAN", "starting_structure": "a measured one from the Crystallography Open Database"}, "ground_state": {"method": "r²SCAN", "program": "dft", "energy_above_hull_meV_per_atom": 11, "magnetic_order": "none"}, "notes_on_the_results": {"notes": ["The plasma frequency is 2.12 eV in the ab plane and 1.87 along c, with a root mean square of 2.04.", "The resistivity times λ is 57.9 × 10⁻¹⁶ Ω m² in the ab plane and 61.5 along c, with a harmonic mean of 59.1.", "The remaining notes are on the crystal's structure and ground state.", "The crystal lies 11 meV per atom above another structure of this formula, a measured one (COD 1532737) in space group Pnma."]}, "run_times": {"this_property": ["r²SCAN single point with band energies, 5 runs (5 atoms, 400 k-points): from 12 s (bands at 87 k-points) to 19 s (bands at 320 k-points) on 4 vCPUs (AMD EPYC), summing to 76 s.", "r²SCAN single point with band energies, 2 runs (5 atoms, 400 k-points): 8 s (bands at 525 k-points) and 16 s (bands at 1,066 k-points) on 16 vCPUs (AMD EPYC).", "BoltzTraP2, band interpolation and Boltzmann transport, 4 runs (5 atoms, 5 bands): from 5 s (87 irreducible k-points) to 14 s (1,066 irreducible k-points) on 4 vCPUs (AMD EPYC), summing to 33 s.", "Together these used 14 vCPU-minutes."]}}